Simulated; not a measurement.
{"material": "amorphous Si₈₂N₁₈ at 2.577 g/cm³", "nominal_atomic_percent": {"N": 18.0, "Si": 82.0}, "how_its_cells_were_made": "Learned potentials (NEPs) cooled 6 melts of about 100 atoms (starting temperature 2500 to 3000 K) at 4.9 to 340 K/ps, at the stated density. Of several coolings of each, the amorphous one of lowest energy was annealed by the learned potential PET-MAD. The amorphous ones were 6 from NEP89. VASP, in r²SCAN+rVV10 without spin, then relaxed each glass's atoms at 0 K. Springs hindered gas molecules from forming while it was hot, and where there is Si they also hinder any O from bonding to C or H. The density is an input. So fast a quench leaves far more dangling bonds than a real film has, and the composition may really crystallise or unmix.", "cell": "Number 1 of 6. One cell's values scatter about the glass's.", "atoms_in_the_cell": {"N": 18, "Si": 82}, "structure": {"method": "A learned potential's quench, last relaxed in r²SCAN+rVV10 by our DFT code.", "cubic_cell_side_angstrom": 11.808, "positions_angstrom": {"N": [[2.8, 2.38, 6.72], [7.44, 1.83, 3.47], [8.36, 7.34, 7.22], [4.16, 9.06, 6.2], [3.21, 11.74, 5.34], [5.7, 3.37, 1.73], [1.97, 2.0, 4.17], [3.8, 3.94, 4.64], [6.9, 9.54, 6.12], [8.99, 8.5, 4.67], [5.87, 0.13, 5.34], [5.88, 8.2, 8.43], [5.21, 10.75, 8.17], [2.95, 3.37, 2.03], [9.26, 9.77, 7.53], [2.42, 10.66, 7.65], [1.74, 9.49, 4.91], [4.56, 1.47, 3.29]], "Si": [[9.1, 3.78, 7.64], [0.52, 8.02, 7.87], [9.0, 8.41, 8.67], [10.84, 7.46, 9.62], [7.07, 8.81, 9.98], [11.37, 3.61, 8.1], [0.73, 10.4, 8.04], [8.45, 8.89, 6.26], [8.46, 0.32, 3.77], [6.03, 1.78, 2.42], [0.22, 10.68, 10.42], [10.12, 0.19, 10.09], [11.56, 6.47, 6.13], [9.85, 1.15, 5.45], [11.46, 2.15, 9.91], [8.35, 1.56, 7.13], [2.88, 10.2, 6.01], [8.72, 11.34, 8.31], [0.58, 1.96, 3.12], [5.17, 6.14, 11.02], [7.85, 7.39, 3.73], [3.57, 11.5, 10.91], [6.45, 2.86, 10.41], [0.48, 5.7, 1.87], [2.06, 1.18, 5.68], [1.29, 3.47, 1.49], [4.21, 4.18, 1.23], [5.63, 5.04, 7.14], [7.81, 8.17, 1.52], [8.31, 5.18, 4.45], [9.92, 9.11, 1.5], [5.52, 9.42, 7.16], [6.17, 1.51, 6.34], [4.89, 3.66, 8.94], [3.68, 11.5, 8.54], [0.22, 6.93, 3.87], [9.66, 4.08, 2.98], [1.4, 7.24, 0.41], [5.6, 6.81, 3.84], [3.49, 5.97, 6.94], [2.56, 7.16, 8.68], [11.49, 5.24, 9.77], [8.98, 0.67, 0.28], [3.1, 8.24, 1.56], [9.31, 5.86, 6.46], [3.95, 7.56, 5.25], [9.93, 11.38, 2.0], [4.17, 1.86, 7.67], [0.31, 10.36, 4.41], [0.41, 4.23, 6.03], [4.53, 0.02, 4.24], [2.23, 8.16, 3.85], [1.6, 2.44, 11.18], [3.38, 2.69, 3.52], [4.51, 7.96, 9.72], [6.12, 9.75, 1.21], [8.31, 3.97, 9.74], [1.51, 0.2, 0.11], [5.1, 9.75, 3.29], [11.47, 8.67, 11.52], [4.68, 6.49, 1.61], [10.91, 2.98, 4.51], [10.52, 8.7, 3.74], [10.19, 3.75, 11.05], [11.8, 0.05, 6.22], [6.98, 3.9, 0.65], [3.55, 4.25, 10.77], [1.86, 5.81, 10.44], [7.36, 6.05, 10.2], [2.7, 3.98, 6.0], [5.42, 4.59, 4.74], [8.97, 2.82, 1.18], [5.7, 0.7, 10.83], [10.18, 5.31, 1.1], [4.3, 9.41, 11.61], [7.12, 3.05, 4.76], [8.01, 6.08, 0.59], [6.85, 6.75, 8.06], [6.81, 0.13, 0.91], [0.43, 11.61, 2.31], [6.58, 11.01, 9.28], [6.78, 10.61, 4.7]]}}, "density": {"method": "It's an input.", "g_per_cm3": 2.58}, "pressure": {"method": "The static pressure at that density, in r²SCAN+rVV10 by our DFT code.", "known_error": "It was within 1.5 GPa of VASP's in 19 films. It depends on the quench, and isn't a prediction of a deposited film's stress.", "gpa": 2.6}, "thermal_conductivity": {"method": "Calculated by the harmonic theory of Allen and Feldman, in r²SCAN+rVV10 without spin, by our plane-wave PAW DFT code. That relaxed the cell's atoms again at its volume, to 0.003 eV/Å, and found its force constants by perturbation theory, at 500 eV and the k-point (¼, ¼, ¼). They were interpolated to 4×4×4 wavevectors. The long-ranged forces of the Born charges are left out in this cell, where the filled and empty levels at that k-point, which may be a defect's, lie within 0.5 eV, and the levels there are smeared by 0.05 eV. A mode's diffusivity sums its couplings to the others by the heat flux, and we gave that sum's delta function a Gaussian's standard deviation of 1.3 meV, which is four spacings of the lower half of the modes. The modes have Bose–Einstein statistics, and the structure is frozen at every temperature. Anharmonicity, the long free paths of sound waves, any electrons' heat and a film's interfaces are left out.", "known_error": "It failed its check, and can read far too low. For 17 films of silicon nitride, silicon and carbon at room temperature, it gave a median 0.7 of the measured value, and 0.4 to 1.0 for eight in ten. It told them apart no better than one constant does. Hydrogenated silicon came out at a third of the measured value, and a bulk diamond-like carbon at under a tenth. Three carbon films read 0.8 to 1.5 at room temperature, and 0.4 to 0.9 at 100 K.", "cautions": ["Some of these results are doubtful; see the notes after them."], "at_300_k_w_per_m_k": 0.781, "along_x_y_and_z_at_300_k_w_per_m_k": [0.767, 0.792, 0.785], "by_temperature_w_per_m_k": {"100 K": 0.432, "150 K": 0.591, "200 K": 0.686, "250 K": 0.744, "300 K": 0.781, "400 K": 0.823, "500 K": 0.844, "600 K": 0.857}, "notes_on_the_results": {"cautions": ["In this cell, halving or doubling the Gaussian changes the value at 100 K by 16%."]}}, "run_times": ["r²SCAN+rVV10 relaxation, perturbation theory and Allen–Feldman sums in our DFT code (100 atoms): 614 s on 16 vCPUs (AMD EPYC)."]}